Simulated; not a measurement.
{"formula": "CdAs2", "space_group": "I4_122", "property": "point defect", "of": {"defect": "As vacancy"}, "method": {"name": "HSE06 supercell at one k-point, with the atoms held where r²SCAN+rVV10 left them after a search in PBEsol, and corrected for its size", "program": "VASP 6.6.1, with our DFT code for the band gap and the permittivities, and pydefect 0.10.1 for the correction", "known_error": "This sort of defect wasn't checked systematically, but donors' levels deeper than 0.1 eV were 0.3 eV from measured ones on average, and anion vacancies' 0.5 eV."}, "notes": ["Charges from +3 to −1 were calculated, in a supercell of 48 atoms whose images lie 11.3 Å apart. There, at one mean-value k-point, away from Γ, VASP relaxed 14 defect structures with PBEsol, and then, with r²SCAN+rVV10, the best at each charge that the defect held. A relaxation stops, often at its first step in the second functional, once it is predicted to gain under 4 meV more in the first or 8 meV in the second, and that gain is counted. One that runs out of steps may have up to 50 meV left. The size correction (after Kumagai and Oba) uses a static permittivity of 17.2 to 18.6 by axis.", "A shallow level's depth isn't the hybrid's own, since the model takes its mass and permittivity from the study in r²SCAN."], "caution": "The crystal's structure or ground state is in some doubt; see the notes after the results.", "values": {"host_band_gap_eV": 0.93, "stable_charges": [1, 0], "transition_levels": [{"charges": "+1/0", "above_valence_band_eV": 0.93, "below_conduction_band_eV": 0.0, "kind": "shallow donor"}]}, "structure": {"cell": {"a": 7.981, "c": 4.691}, "sites": [["Cd", "4a", 0, 0, 0], ["As", "8f", 0.4396, 0.25, 0.125]], "relaxed_in": "r²SCAN+rVV10", "starting_structure": "a calculated one from the Materials Project"}, "ground_state": {"method": "r²SCAN+rVV10", "program": "our DFT code", "energy_above_hull_meV_per_atom": 0, "magnetic_order": "none"}, "notes_on_the_results": {"notes": ["VASP then ran HSE06 on three of the defect's structures and on the perfect cell, with the atoms held. Those are the states that were stable in r²SCAN or might become so, and the hybrid hasn't tested any other charge. The valence-band top is the perfect cell's highest level, moved by r²SCAN's step from its k-point to the true top, and the gap of 0.9 eV is HSE06's by our DFT code.", "As the Fermi level rises through the gap, the defect's charge goes from +1 to 0. (+1/0) is shallow: no deeper state of its electron was found, and a hydrogen-like model with a calculated band mass of 0.23 free-electron masses binds it by under 0.01 eV. No negative state was found to be stable in the gap (though the crossing (+1/−1) lies only 0.30 eV inside the conduction band).", "Counting from the valence-band top, the study from r²SCAN+rVV10's energies, in the same gap, has (+1/0) shallow, under 0.01 eV from the conduction-band bottom by a hydrogen-like model.", "At a charge of +1, its 2 nearest As (at first 2.44 Å away) move about 0.6 Å inwards, and its 2 nearest Cd (at first 2.70 Å away) move about 0.45 Å outwards.", "The remaining notes are on the crystal's structure and ground state.", "At its size, the gap in r²SCAN+rVV10 is typically 20 to 40% too narrow, by our tests, and can be under half the real one."]}, "run_times": {"this_property": ["Our DFT code, r²SCAN single point, 2 runs (6 atoms): 3 s (81 k-points) and 14 s (256 k-points) on 4 vCPUs (AMD EPYC).", "Our DFT code, r²SCAN single point with band energies, 3 runs (6 atoms): from 12 s (160 k-points, bands at 6 k-points) to 20 s (160 k-points, bands at 84 k-points) on 4 vCPUs (AMD EPYC), summing to 46 s.", "Our DFT code, HSE06 single point with band energies (6 atoms, 6×6×6 k-mesh, bands at 3 k-points): 85 s on 16 vCPUs (AMD EPYC).", "Our DFT code, r²SCAN DFPT Γ-point phonons, permittivity and Born charges with their ground state (6 atoms, 160 k-points, 1,215-point k-mesh for the density and further k-points of its own for the field's response): 59 s on 16 vCPUs (AMD EPYC).", "pydefect, finite-size charge corrections, 15 runs: 2 s each on 4 vCPUs (Intel Xeon), summing to 30 s.", "Its runs, timed or not, include those on the perfect crystal, and the semilocal search for the defect's structures."]}}